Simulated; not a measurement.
{"series": "Ions by the loss of Cl from TiCl₃₋ₙ(NH2)ₙ, in the gas", "what_changes": "the number of Cl ligands that NH2 replaces, n", "about": "These values are gathered from the members' own records, and the series may have further members that aren't given here. A pair of members is compared in the methods that have both. The methods disagree on it if two put it in opposite orders, each by more than any stated margin, and it's otherwise too close to tell if one is within that margin. Signs are counted likewise. A percentage is null where the mean size is within the margin. Agreement between methods doesn't show that they're right.", "quantities": [{"quantity": "the threshold at 0 K of dissociative attachment, with the electron on what is lost, in eV", "methods_and_checks": ["A threshold is the least energy that an electron has to bring for the parts at rest, with no barrier or resonance calculated, and a negative one means that the step gives out energy. Single points in PySCF, in a triple-zeta basis with diffuse functions (quadruple zeta for CCSD(T)), on ωB97X-D3(BJ) structures, with a shared spin–orbit shift and, unless the value is vertical, zero-point energy. A member may never have been made. Each ion has the lowest form that any start reached. Other isomers weren't searched for, and may lie lower. Thresholds of attachment aren't checked against measurements."], "members": [{"member": "e⁻ + TiCl3 → TiCl2 + Cl⁻", "ωB97M-V": 0.8, "PBE0-D3(BJ)": 0.94, "r²SCAN-D4": 1.13, "B2GP-PLYP-D3(BJ)": 0.96, "CCSD(T)": 1.04}, {"member": "e⁻ + TiCl2(NH2) → TiCl(NH2) + Cl⁻", "ωB97M-V": 1.19, "PBE0-D3(BJ)": 1.28, "r²SCAN-D4": 1.4, "B2GP-PLYP-D3(BJ)": 1.34, "CCSD(T)": 1.43}, {"member": "e⁻ + TiCl(NH2)2 → Ti(NH2)2 + Cl⁻", "ωB97M-V": 1.44, "PBE0-D3(BJ)": 1.48, "r²SCAN-D4": 1.55, "B2GP-PLYP-D3(BJ)": 1.55, "CCSD(T)": 1.63}], "agreement": {"margin": 0.05, "all methods": {"on_each_member's_sign": {"agree": 3, "disagree": 0}, "on_each_pair's_order": {"agree": 3, "disagree": 0}}, "PBE0-D3(BJ) against ωB97M-V": {"on_each_member's_sign": {"agree": 3, "disagree": 0}, "on_each_pair's_order": {"agree": 3, "disagree": 0}, "mean_difference": 0.09, "mean_absolute_difference_as_percent_of_the_mean_size": 7.9, "mean_absolute_difference_in_changes_between_members_as_percent_of_their_mean_size": 15.6}, "r²SCAN-D4 against ωB97M-V": {"on_each_member's_sign": {"agree": 3, "disagree": 0}, "on_each_pair's_order": {"agree": 3, "disagree": 0}, "mean_difference": 0.217, "mean_absolute_difference_as_percent_of_the_mean_size": 19.0, "mean_absolute_difference_in_changes_between_members_as_percent_of_their_mean_size": 34.4}, "B2GP-PLYP-D3(BJ) against ωB97M-V": {"on_each_member's_sign": {"agree": 3, "disagree": 0}, "on_each_pair's_order": {"agree": 3, "disagree": 0}, "mean_difference": 0.14, "mean_absolute_difference_as_percent_of_the_mean_size": 12.2, "mean_absolute_difference_in_changes_between_members_as_percent_of_their_mean_size": 7.8}, "CCSD(T) against ωB97M-V": {"on_each_member's_sign": {"agree": 3, "disagree": 0}, "on_each_pair's_order": {"agree": 3, "disagree": 0}, "mean_difference": 0.223, "mean_absolute_difference_as_percent_of_the_mean_size": 19.5, "mean_absolute_difference_in_changes_between_members_as_percent_of_their_mean_size": 7.8}}}, {"quantity": "the threshold at 0 K of dissociative ionisation, in eV", "methods_and_checks": ["A threshold is the least energy that an electron has to bring for the parts at rest, with no barrier or resonance calculated, and a negative one means that the step gives out energy. Single points in PySCF, in a triple-zeta basis with diffuse functions (quadruple zeta for CCSD(T)), on ωB97X-D3(BJ) structures, with a shared spin–orbit shift and, unless the value is vertical, zero-point energy. A member may never have been made. Each ion has the lowest form that any start reached. Other isomers weren't searched for, and may lie lower. The check that follows covers only the members that are marked as within it. On 16 measured thresholds of dissociative ionisation (of halomethanes, three hydrides and three carbonyls), ωB97M-V is off by a mean of 0.25 eV (2.1%), which passes the limit of 3% that was set beforehand, as do its trends."], "members": [{"member": "e⁻ + TiCl2(NH2) → TiCl(NH2)⁺ + Cl + 2 e⁻", "ωB97M-V": 11.96, "PBE0-D3(BJ)": 11.95, "r²SCAN-D4": 12.08, "B2GP-PLYP-D3(BJ)": 12.0, "CCSD(T)": 12.12}, {"member": "e⁻ + TiCl(NH2)2 → Ti(NH2)2⁺ + Cl + 2 e⁻", "ωB97M-V": 11.35, "PBE0-D3(BJ)": 11.34, "r²SCAN-D4": 11.48, "B2GP-PLYP-D3(BJ)": 11.4, "CCSD(T)": 11.54}], "agreement": {"margin": 0.05, "all methods": {"on_each_member's_sign": {"agree": 2, "disagree": 0}, "on_each_pair's_order": {"agree": 1, "disagree": 0}}, "PBE0-D3(BJ) against ωB97M-V": {"on_each_member's_sign": {"agree": 2, "disagree": 0}, "on_each_pair's_order": {"agree": 1, "disagree": 0}, "mean_difference": -0.01, "mean_absolute_difference_as_percent_of_the_mean_size": 0.1, "mean_absolute_difference_in_changes_between_members_as_percent_of_their_mean_size": 0.0}, "r²SCAN-D4 against ωB97M-V": {"on_each_member's_sign": {"agree": 2, "disagree": 0}, "on_each_pair's_order": {"agree": 1, "disagree": 0}, "mean_difference": 0.125, "mean_absolute_difference_as_percent_of_the_mean_size": 1.1, "mean_absolute_difference_in_changes_between_members_as_percent_of_their_mean_size": 1.6}, "B2GP-PLYP-D3(BJ) against ωB97M-V": {"on_each_member's_sign": {"agree": 2, "disagree": 0}, "on_each_pair's_order": {"agree": 1, "disagree": 0}, "mean_difference": 0.045, "mean_absolute_difference_as_percent_of_the_mean_size": 0.4, "mean_absolute_difference_in_changes_between_members_as_percent_of_their_mean_size": 1.6}, "CCSD(T) against ωB97M-V": {"on_each_member's_sign": {"agree": 2, "disagree": 0}, "on_each_pair's_order": {"agree": 1, "disagree": 0}, "mean_difference": 0.175, "mean_absolute_difference_as_percent_of_the_mean_size": 1.5, "mean_absolute_difference_in_changes_between_members_as_percent_of_their_mean_size": 4.9}}}, {"quantity": "the threshold at 0 K of dissociative attachment, with the electron on what remains, in eV", "methods_and_checks": ["A threshold is the least energy that an electron has to bring for the parts at rest, with no barrier or resonance calculated, and a negative one means that the step gives out energy. Single points in PySCF, in a triple-zeta basis with diffuse functions (quadruple zeta for CCSD(T)), on ωB97X-D3(BJ) structures, with a shared spin–orbit shift and, unless the value is vertical, zero-point energy. A member may never have been made. Each ion has the lowest form that any start reached. Other isomers weren't searched for, and may lie lower. Thresholds of attachment aren't checked against measurements."], "members": [{"member": "e⁻ + TiCl2(NH2) → TiCl(NH2)⁻ + Cl", "note": "In the reference determinant of CCSD(T), TiCl(NH2)⁻ is a mixture of spins (⟨S²⟩ is 1.03, against 0.75 for a pure doublet), which makes CCSD(T) and B2GP-PLYP-D3(BJ) less sure.", "ωB97M-V": 3.9, "PBE0-D3(BJ)": 4.13, "r²SCAN-D4": 4.31, "B2GP-PLYP-D3(BJ)": 4.18, "CCSD(T)": 4.02}, {"member": "e⁻ + TiCl(NH2)2 → Ti(NH2)2⁻ + Cl", "note": "In the reference determinant of CCSD(T), Ti(NH2)2⁻ is a mixture of spins (⟨S²⟩ is 1.18, against 0.75 for a pure doublet), which makes CCSD(T) and B2GP-PLYP-D3(BJ) less sure.", "ωB97M-V": 4.61, "PBE0-D3(BJ)": 4.68, "r²SCAN-D4": 4.85, "B2GP-PLYP-D3(BJ)": 4.77, "CCSD(T)": 4.62}], "agreement": {"margin": 0.05, "all methods": {"on_each_member's_sign": {"agree": 2, "disagree": 0}, "on_each_pair's_order": {"agree": 1, "disagree": 0}}, "PBE0-D3(BJ) against ωB97M-V": {"on_each_member's_sign": {"agree": 2, "disagree": 0}, "on_each_pair's_order": {"agree": 1, "disagree": 0}, "mean_difference": 0.15, "mean_absolute_difference_as_percent_of_the_mean_size": 3.5, "mean_absolute_difference_in_changes_between_members_as_percent_of_their_mean_size": 22.5}, "r²SCAN-D4 against ωB97M-V": {"on_each_member's_sign": {"agree": 2, "disagree": 0}, "on_each_pair's_order": {"agree": 1, "disagree": 0}, "mean_difference": 0.325, "mean_absolute_difference_as_percent_of_the_mean_size": 7.6, "mean_absolute_difference_in_changes_between_members_as_percent_of_their_mean_size": 23.9}, "B2GP-PLYP-D3(BJ) against ωB97M-V": {"on_each_member's_sign": {"agree": 2, "disagree": 0}, "on_each_pair's_order": {"agree": 1, "disagree": 0}, "mean_difference": 0.22, "mean_absolute_difference_as_percent_of_the_mean_size": 5.2, "mean_absolute_difference_in_changes_between_members_as_percent_of_their_mean_size": 16.9}, "CCSD(T) against ωB97M-V": {"on_each_member's_sign": {"agree": 2, "disagree": 0}, "on_each_pair's_order": {"agree": 1, "disagree": 0}, "mean_difference": 0.065, "mean_absolute_difference_as_percent_of_the_mean_size": 1.5, "mean_absolute_difference_in_changes_between_members_as_percent_of_their_mean_size": 15.5}}}]}